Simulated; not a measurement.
{"series": "Exchange of acac in Co(acac)3 with a co-reactant, in the gas", "what_changes": "the co-reactant", "about": "These values are gathered from the members' own records, and the series may have further members that aren't given here. A pair of members is compared in the methods that have both. The methods disagree on it if two put it in opposite orders, each by more than any stated margin, and it's otherwise too close to tell if one is within that margin. Signs are counted likewise. A percentage is null where the mean size is within the margin. Agreement between methods doesn't show that they're right.", "quantities": [{"quantity": "the reaction's enthalpy at 298 K, in kJ/mol", "methods_and_checks": ["Single points, in Gaussian bases, on PBE0-D3(BJ) structures, with shared vibrational and spin–orbit terms. CCSD(T) is in a triple-zeta basis, with MP2's correction to quadruple zeta. A member may never have been made. The check that follows covers only the members that are marked as within it. On 30 measured exchange enthalpies (nearly all the mean, per ligand, of replacing all of a centre's halides, methyls or hydrides with HF or water), ωB97M-V is off by a mean of 5 kJ/mol (11%), and passes the marks that were set beforehand."], "members": [{"member": "H2, which leaves H on the centre and gives H–acac", "ωB97M-V": 97.2, "PBE0-D3(BJ)": 82.1, "r²SCAN-D4": 116.4, "ωB97M(2)": 91.4}, {"member": "HF, which leaves F on the centre and gives H–acac", "note": "Without the double hybrid the functionals' values of the reaction energy still span 50 kJ/mol, and no CCSD(T) decides between them. The methods disagree on the spin of CoF(acac)2: the triplet is lower in ωB97M(2). Every value is for the quintet. The methods disagree on the spin of CoF(acac)2: the broken-symmetry singlet (a mixture of spins, with ⟨S²⟩ = 0.31 in ωB97M-V) is lower in ωB97M(2). Every value is for the quintet. Its own record has more doubts.", "ωB97M-V": 102.4, "PBE0-D3(BJ)": 59.4, "r²SCAN-D4": 108.9, "ωB97M(2)": 173.9}, {"member": "NH3, which leaves NH2 on the centre and gives H–acac", "note": "The methods disagree on the spin of Co(NH2)(acac)2: the broken-symmetry singlet (a mixture of spins, with ⟨S²⟩ = 0.48 in ωB97M-V) is lower in r²SCAN-D4 and ωB97M(2). Every value is for the triplet.", "ωB97M-V": 142.5, "PBE0-D3(BJ)": 109.1, "r²SCAN-D4": 144.8, "ωB97M(2)": 165.6}, {"member": "H2O, which leaves OH on the centre and gives H–acac", "note": "In ωB97M-V the quintet of Co(OH)(acac)2 is only 9 kJ/mol higher, which is too little to be sure of its spin.", "ωB97M-V": 132.7, "PBE0-D3(BJ)": 99.0, "r²SCAN-D4": 130.4, "ωB97M(2)": 162.0}], "agreement": {"margin": 4.0, "all methods": {"on_each_member's_sign": {"agree": 4, "disagree": 0}, "on_each_pair's_order": {"agree": 2, "disagree": 3, "too_close_to_tell": 1}}, "PBE0-D3(BJ) against ωB97M-V": {"on_each_member's_sign": {"agree": 4, "disagree": 0}, "on_each_pair's_order": {"agree": 5, "disagree": 1}, "mean_difference": -31.3, "mean_absolute_difference_as_percent_of_the_mean_size": 26.4, "mean_absolute_difference_in_changes_between_members_as_percent_of_their_mean_size": 50.5}, "r²SCAN-D4 against ωB97M-V": {"on_each_member's_sign": {"agree": 4, "disagree": 0}, "on_each_pair's_order": {"agree": 5, "disagree": 1}, "mean_difference": 6.43, "mean_absolute_difference_as_percent_of_the_mean_size": 6.4, "mean_absolute_difference_in_changes_between_members_as_percent_of_their_mean_size": 41.3}, "ωB97M(2) against ωB97M-V": {"on_each_member's_sign": {"agree": 4, "disagree": 0}, "on_each_pair's_order": {"agree": 3, "disagree": 2, "too_close_to_tell": 1}, "mean_difference": 29.5, "mean_absolute_difference_as_percent_of_the_mean_size": 27.3, "mean_absolute_difference_in_changes_between_members_as_percent_of_their_mean_size": 143.3}}}, {"quantity": "the saddle point's enthalpy over the separate reactants at 298 K, in kJ/mol", "methods_and_checks": ["Single points, in Gaussian bases, on PBE0-D3(BJ) structures, with shared vibrational and spin–orbit terms. CCSD(T) is in a triple-zeta basis, with MP2's correction to quadruple zeta. A member may never have been made. The check that follows covers only the members that are marked as within it. A check on 9 measured activation energies (of β-hydride elimination from alkyls of B, Al and Ga, and of the decay of SiH4, Si2H6 and GeH4) missed its marks, as only 5 gave a saddle in PBE0. With ωB97M-V added for such saddles, 9 of the same cases give one, and ωB97M-V is off by a mean of 10 kJ/mol (6.3%), and most on Si2H6, whose saddle lies under its products. Its changes between like molecules are 83% off, and too few are clear for a verdict. Any complex of the two reactants isn't calculated here. Where a Lewis acid meets a base such as NH3 or H2O, the barrier from their complex can be higher by 100 kJ/mol or more."], "members": [{"member": "H2, which leaves H on the centre and gives H–acac", "note": "Oxidative addition followed by reductive elimination, a common path on a centre with d electrons to spare, wasn't searched.", "ωB97M-V": 176.6, "PBE0-D3(BJ)": 163.8, "r²SCAN-D4": 173.9, "ωB97M(2)": 185.4}, {"member": "HF, which leaves F on the centre and gives H–acac", "note": "The saddle is a singlet, and leads to products of that spin or to their complex. Reaching the quintet product needs a change of spin, and a saddle in that spin may lie lower. Without the double hybrid the functionals' values of the reaction energy still span 50 kJ/mol, and no CCSD(T) decides between them. Its own record has more doubts.", "ωB97M-V": 105.2, "PBE0-D3(BJ)": 92.3, "r²SCAN-D4": 95.6, "ωB97M(2)": 117.6}, {"member": "NH3, which leaves NH2 on the centre and gives H–acac", "note": "The saddle is a singlet, and leads to products of that spin or to their complex. Reaching the triplet product needs a change of spin, and a saddle in that spin may lie lower. In enthalpy the saddle lies below the separate products, so parting those takes more than this barrier. The methods disagree on the spin of Co(NH2)(acac)2: the broken-symmetry singlet (a mixture of spins, with ⟨S²⟩ = 0.48 in ωB97M-V) is lower in r²SCAN-D4 and ωB97M(2). Every value is for the triplet.", "ωB97M-V": 112.5, "PBE0-D3(BJ)": 112.0, "r²SCAN-D4": 122.2, "ωB97M(2)": 111.5}, {"member": "H2O, which leaves OH on the centre and gives H–acac", "note": "PBE0-D3(BJ) gave no saddle here that could be followed down to both sides, so for this barrier the structures and vibrations of the saddle and the reactants are ωB97M-V's. The saddle is a singlet, and leads to products of that spin or to their complex. Reaching the triplet product needs a change of spin, and a saddle in that spin may lie lower. In enthalpy the saddle lies below the separate products, so parting those takes more than this barrier. In ωB97M-V the quintet of Co(OH)(acac)2 is only 9 kJ/mol higher, which is too little to be sure of its spin.", "ωB97M-V": 107.1, "PBE0-D3(BJ)": 108.0, "r²SCAN-D4": 109.1, "ωB97M(2)": 112.9}], "agreement": {"margin": 4.0, "all methods": {"on_each_member's_sign": {"agree": 4, "disagree": 0}, "on_each_pair's_order": {"agree": 3, "disagree": 2, "too_close_to_tell": 1}}, "PBE0-D3(BJ) against ωB97M-V": {"on_each_member's_sign": {"agree": 4, "disagree": 0}, "on_each_pair's_order": {"agree": 4, "disagree": 0, "too_close_to_tell": 2}, "mean_difference": -6.32, "mean_absolute_difference_as_percent_of_the_mean_size": 5.4, "mean_absolute_difference_in_changes_between_members_as_percent_of_their_mean_size": 24.5}, "r²SCAN-D4 against ωB97M-V": {"on_each_member's_sign": {"agree": 4, "disagree": 0}, "on_each_pair's_order": {"agree": 5, "disagree": 0, "too_close_to_tell": 1}, "mean_difference": -0.15, "mean_absolute_difference_as_percent_of_the_mean_size": 4.8, "mean_absolute_difference_in_changes_between_members_as_percent_of_their_mean_size": 28.5}, "ωB97M(2) against ωB97M-V": {"on_each_member's_sign": {"agree": 4, "disagree": 0}, "on_each_pair's_order": {"agree": 3, "disagree": 1, "too_close_to_tell": 2}, "mean_difference": 6.5, "mean_absolute_difference_as_percent_of_the_mean_size": 5.6, "mean_absolute_difference_in_changes_between_members_as_percent_of_their_mean_size": 19.7}}}]}